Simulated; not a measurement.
{"series": "cyclo[CCH2CH2CH(O)CHCH2CH2CH]* → cyclo[CCH(O)CH2CH2CCHCH2CH2]* + H*, on the clean faces of conductors", "what_changes": "the face", "about": "These values are gathered from the members' own records, and the series may have further members that aren't given here. A pair of members is compared in the methods that have both. The methods disagree on it if two put it in opposite orders, each by more than any stated margin, and it's otherwise too close to tell if one is within that margin. Signs are counted likewise. A percentage is null where the mean size is within the margin. Agreement between methods doesn't show that they're right.", "quantities": [{"quantity": "the reaction's energy, in eV", "methods_and_checks": ["Plane-wave PAW DFT. rev-vdW-DF2 made the structures and vibrations, from starts that learned potentials proposed, and r²SCAN+rVV10, optB88-vdW and RPBE are single points on those structures. optB88-vdW is close kin to rev-vdW-DF2, so their agreement shows little, and RPBE has no dispersion, so it binds large fragments too weakly. A star marks what is adsorbed. Each fragment is alone in its cell on a clean face, where a film that grows is crowded and rough. Energies are electronic, with no zero-point energy unless they say so. Against 9 binding energies of H, O and small molecules on Ru, Rh and Ir, derived from measurements, the mean absolute error was 0.33 eV (29% of the mean size) in rev-vdW-DF2, 0.49 (43%) in r²SCAN+rVV10, 0.33 (29%) in optB88-vdW and 0.29 (25%) in RPBE. In rev-vdW-DF2, all of them were too strong. RPBE's error is mostly that of NH₃ and two alkanes, which it binds too weakly or not at all. In rev-vdW-DF2, 7 differences between them of over 0.2 eV (0.61 on average) were 25% off, and 100% had the right sign. So rev-vdW-DF2 missed our pass mark (0.2 eV and 25%, with differences under 50% off and 85% right in sign). Trends between faces are barely tested. No measured case had a halogen, a precursor or a large ligand, or was on Mo or a compound."], "members": [{"member": "Rh(111)", "rev-vdW-DF2": -0.41, "r²SCAN+rVV10": -0.46, "optB88-vdW": -0.34, "RPBE": -0.31}, {"member": "Rh(211)", "rev-vdW-DF2": -0.33, "r²SCAN+rVV10": -0.56, "optB88-vdW": -0.19, "RPBE": 0.31}, {"member": "Ru(0001)", "rev-vdW-DF2": -0.22, "r²SCAN+rVV10": -0.15, "optB88-vdW": -0.2, "RPBE": -0.1}], "agreement": {"margin": 0.05, "all methods but RPBE": {"on_each_member's_sign": {"agree": 3, "disagree": 0}, "on_each_pair's_order": {"agree": 1, "disagree": 1, "too_close_to_tell": 1}}, "all methods": {"on_each_member's_sign": {"agree": 2, "disagree": 1}, "on_each_pair's_order": {"agree": 1, "disagree": 2}}, "r²SCAN+rVV10 against rev-vdW-DF2": {"on_each_member's_sign": {"agree": 3, "disagree": 0}, "on_each_pair's_order": {"agree": 2, "disagree": 1}, "mean_difference": -0.07, "mean_absolute_difference_as_percent_of_the_mean_size": 36.5, "mean_absolute_difference_in_changes_between_members_as_percent_of_their_mean_size": 157.9}, "optB88-vdW against rev-vdW-DF2": {"on_each_member's_sign": {"agree": 3, "disagree": 0}, "on_each_pair's_order": {"agree": 2, "disagree": 0, "too_close_to_tell": 1}, "mean_difference": 0.0767, "mean_absolute_difference_as_percent_of_the_mean_size": 24.0, "mean_absolute_difference_in_changes_between_members_as_percent_of_their_mean_size": 63.2}, "RPBE against rev-vdW-DF2": {"on_each_member's_sign": {"agree": 2, "disagree": 1}, "on_each_pair's_order": {"agree": 2, "disagree": 1}, "mean_difference": 0.287, "mean_absolute_difference_as_percent_of_the_mean_size": 89.6, "mean_absolute_difference_in_changes_between_members_as_percent_of_their_mean_size": 284.2}}}, {"quantity": "the barrier, as the rise from the reactants to the highest of them, the top and the products, in eV", "methods_and_checks": ["Plane-wave PAW DFT. rev-vdW-DF2 made the structures and vibrations, from starts that learned potentials proposed, and r²SCAN+rVV10, optB88-vdW and RPBE are single points on those structures. optB88-vdW is close kin to rev-vdW-DF2, so their agreement shows little, and RPBE has no dispersion, so it binds large fragments too weakly. A star marks what is adsorbed. Each fragment is alone in its cell on a clean face, where a film that grows is crowded and rough. Energies are electronic, with no zero-point energy unless they say so. Against 15 barriers of small molecules on Ru, Rh, Ir and NiAl, derived from measurements (three are those of functionals that match molecular beams, one of them RPBE), the mean absolute error was 0.41 eV (46% of the mean size) in rev-vdW-DF2, 0.50 (55%) in r²SCAN+rVV10, 0.35 (39%) in optB88-vdW and 0.16 (18%) in RPBE. On average rev-vdW-DF2 put the 7 from the gas 0.56 eV (77%) too low, the 5 splittings on the surface 0.29 eV (31%) too low and the 3 recombinations 0.28 eV (22%) too high. In rev-vdW-DF2, 29 differences between them of over 0.2 eV (0.87 on average) were 58% off, and 86% had the right sign. So rev-vdW-DF2 missed our pass mark (0.2 eV and 25%, with differences under 50% off and 85% right in sign). RPBE met it. Trends between faces are barely tested. No measured case had a halogen, a precursor or a large ligand, or was on Mo or a silicide."], "members": [{"member": "Rh(111)", "rev-vdW-DF2": 0.18, "r²SCAN+rVV10": 0.16, "optB88-vdW": 0.23, "RPBE": 0.26}, {"member": "Rh(211)", "rev-vdW-DF2": 0.28, "r²SCAN+rVV10": 0.2, "optB88-vdW": 0.32, "RPBE": 0.31}, {"member": "Ru(0001)", "rev-vdW-DF2": 0.26, "r²SCAN+rVV10": 0.28, "optB88-vdW": 0.31, "RPBE": 0.34}], "agreement": {"margin": 0.05, "all methods but RPBE": {"on_each_member's_sign": {"agree": 3, "disagree": 0}, "on_each_pair's_order": {"agree": 1, "disagree": 0, "too_close_to_tell": 2}}, "all methods": {"on_each_member's_sign": {"agree": 3, "disagree": 0}, "on_each_pair's_order": {"agree": 1, "disagree": 0, "too_close_to_tell": 2}}, "r²SCAN+rVV10 against rev-vdW-DF2": {"on_each_member's_sign": {"agree": 3, "disagree": 0}, "on_each_pair's_order": {"agree": 1, "disagree": 0, "too_close_to_tell": 2}, "mean_difference": -0.0267, "mean_absolute_difference_as_percent_of_the_mean_size": 16.7, "mean_absolute_difference_in_changes_between_members_as_percent_of_their_mean_size": 100.0}, "optB88-vdW against rev-vdW-DF2": {"on_each_member's_sign": {"agree": 3, "disagree": 0}, "on_each_pair's_order": {"agree": 2, "disagree": 0, "too_close_to_tell": 1}, "mean_difference": 0.0467, "mean_absolute_difference_as_percent_of_the_mean_size": 19.4, "mean_absolute_difference_in_changes_between_members_as_percent_of_their_mean_size": 10.0}, "RPBE against rev-vdW-DF2": {"on_each_member's_sign": {"agree": 3, "disagree": 0}, "on_each_pair's_order": {"agree": 1, "disagree": 0, "too_close_to_tell": 2}, "mean_difference": 0.0633, "mean_absolute_difference_as_percent_of_the_mean_size": 26.4, "mean_absolute_difference_in_changes_between_members_as_percent_of_their_mean_size": 50.0}}}]}